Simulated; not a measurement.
{"formula": "Mg8Ag2Ga", "space_group": "Immm", "property": "electric field gradients and quadrupole couplings", "method": {"name": "r²SCAN", "program": "dft", "known_error": "In our tests on 74 crystals, 83 quadrupole couplings of various elements lay typically 10% from the measured ones, and within 25% four times in five, though small ones can be far off."}, "notes": ["The gradients are for atoms at rest. Vzz is the tensor's principal value of largest size. A coupling is the size of eQVzz/h, for the isotope's tabulated quadrupole moment Q (Stone, IAEA, INDC(NDS)-0833, 2021). A site's number counts its element's sites in the structure's order."], "caution": "Some of these results are doubtful; see the notes after them.", "structure": {"cell": {"a": 4.659, "b": 6.816, "c": 13.998}, "sites": [["Mg", "4g", 0, 0.2805, 0], ["Mg", "4i", 0, 0, 0.1677], ["Mg", "8l", 0, 0.2305, 0.3459], ["Ag", "4j", 0.5, 0, 0.32], ["Ga", "2b", 0, 0.5, 0.5]], "relaxed_in": "r²SCAN", "starting_structure": "a calculated one from the Alexandria database"}, "values": {"sites": {"Mg1": {"Vzz_1e21_V_per_m2": -1.16, "asymmetry": 0.59, "isotope": "25Mg", "quadrupole_coupling_size_MHz": 5.57, "highest_NQR_line_MHz": 1.58}, "Mg2": {"Vzz_1e21_V_per_m2": 0.11, "asymmetry": 0.31, "isotope": "25Mg", "quadrupole_coupling_size_MHz": 0.529, "highest_NQR_line_MHz": 0.156}, "Mg3": {"Vzz_1e21_V_per_m2": 0.83, "asymmetry": 0.02, "isotope": "25Mg", "quadrupole_coupling_size_MHz": 3.97, "highest_NQR_line_MHz": 1.19}, "Ag": {"Vzz_1e21_V_per_m2": 1.57, "asymmetry": 0.51}, "Ga": {"Vzz_1e21_V_per_m2": -3.92, "asymmetry": 0.45, "Vzz_axis": "along b", "isotope": "69Ga", "quadrupole_coupling_size_MHz": 16.2, "highest_NQR_line_MHz": 8.38}}}, "ground_state": {"method": "r²SCAN", "program": "dft", "energy_above_hull_meV_per_atom": 27, "magnetic_order": "none"}, "notes_on_the_results": {"notes": ["By Löwdin's projections, Ga's p orbital along the axis of Vzz holds 1.36 electrons, and the two across it 1.27 each on average. These counts move charge from anions to cations, so they compare only between sites with like neighbours, and to about 0.03 electron. In our tests an imbalance of under 0.2 electron followed the gradient poorly.", "At Mg1, Mg2, Mg3 and Ag, a coarser mesh of k-points may change the gradient by up to a quarter, or by 0.04 × 10²¹ V/m² where it is small.", "The remaining notes are on the crystal's structure and ground state.", "The crystal's relaxation moved far from the starting structure.", "The crystal's relaxation began in space group C2/m with 11 atoms in the primitive cell, and ended within 0.03 Å of the higher symmetry of space group Immm."]}, "run_times": {"this_property": ["r²SCAN single point with electric field gradients, 2 runs (11 atoms): 12 s (384 k-points) and 24 s (960 k-points) on 16 vCPUs (AMD EPYC).", "r²SCAN single point (11 atoms, 384 k-points): 15 s on 16 vCPUs (AMD EPYC).", "Together these used 14 vCPU-minutes."]}}